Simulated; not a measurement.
{"formula": "WMo", "space_group": "Fd-3m", "property": "Bader charges", "method": {"name": "r²SCAN, with Bader's analysis of the density", "program": "our DFT code", "known_error": "In our tests on over 100 crystals, our DFT code's and VASP's mean charges of an element differed by 0.01 e in the median, and by about 0.3 e at most, in perchlorates, where our DFT code's match a calculation with all the electrons."}, "notes": ["A Bader charge is not an oxidation state: in a salt it's usually smaller, and in an alloy it also counts how the atoms share the space.", "Our own script averages the atoms' charges, and gives any maximum of the density on a bond between two like atoms of a non-metal or metalloid to those atoms.", "Electrons between the atoms, as in an electride, count as an atom's unless the density has a maximum there.", "The values leave out spin–orbit coupling."], "structure": {"origin_choice": 2, "cell": {"a": 6.32}, "sites": [["W", "8a", 0.125, 0.125, 0.125], ["Mo", "8b", 0.375, 0.375, 0.375]], "relaxed_in": "r²SCAN", "starting_structure": "an ordered model of a disordered alloy, made by putting other elements into a structure from the Materials Project or the Crystallography Open Database and relaxing it with the learned potential PET-OMat"}, "values": {"mean_charges_e": {"W": -0.15, "Mo": 0.15}, "mean_basin_volumes_Å3": {"W": 16.6, "Mo": 14.9}}, "ground_state": {"method": "r²SCAN", "program": "our DFT code", "energy_above_hull_meV_per_atom": 7, "magnetic_order": "none"}, "notes_on_the_results": {"notes": ["The remaining notes are on the crystal's structure and ground state.", "The crystal lies 7 meV per atom above another structure of this formula, one from OQMD in space group Pm-3m."]}, "run_times": {"this_property": ["Our DFT code, r²SCAN single point with Bader charges (4 atoms, 15×15×15 k-mesh): 16 s on 4 vCPUs (AMD EPYC)."]}}